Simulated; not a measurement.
{"formula": "CeRu2Si2", "space_group": "I4/mmm", "property": "Bader charges", "method": {"name": "r²SCAN, with Bader's analysis of the density", "program": "our DFT code", "known_error": "In our tests on over 100 crystals, our DFT code's and VASP's mean charges of an element differed by 0.01 e in the median, and by about 0.3 e at most, in perchlorates, where our DFT code's match a calculation with all the electrons."}, "notes": ["A Bader charge is not an oxidation state: in a salt it's usually smaller, and in an alloy it also counts how the atoms share the space.", "Our own script averages the atoms' charges, and gives any maximum of the density on a bond between two like atoms of a non-metal or metalloid to those atoms.", "Electrons between the atoms, as in an electride, count as an atom's unless the density has a maximum there.", "The remaining notes are on the crystal's structure and ground state.", "r²SCAN leaves the 4f electron of trivalent Ce at the Fermi level, which can make an insulator a metal. A partly filled 4f shell has several states in r²SCAN, and a calculation can end in one that is up to 0.1 eV per atom above the lowest.", "r²SCAN can give a metal moments that are too large, or that the real one lacks, and can choose the wrong order."], "values": {"mean_charges_e": {"Ce": 1.59, "Ru": -1.02, "Si": 0.22}, "mean_basin_volumes_Å3": {"Ce": 19.3, "Ru": 19.0, "Si": 14.2}}, "structure": {"cell": {"a": 4.201, "c": 9.72}, "sites": [["Ce", "2a", 0, 0, 0], ["Ru", "4d", 0, 0.5, 0.25], ["Si", "4e", 0, 0, 0.3644]], "relaxed_in": "r²SCAN", "starting_structure": "a measured one from the Crystallography Open Database"}, "ground_state": {"method": "r²SCAN", "program": "our DFT code", "energy_above_hull_meV_per_atom": 0, "magnetic_order": "ferromagnetic"}, "run_times": {"this_property": ["Our DFT code, r²SCAN single point with Bader charges (5 atoms, 12×12×12 k-mesh, spin-polarised): 1.8 min on 4 vCPUs (AMD EPYC)."]}}